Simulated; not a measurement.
{"formula": "CuGaSe2", "space_group": "I-42d", "property": "the elastic constants, and the bulk, shear and Young's moduli", "method": {"name": "small strains, starting from the crystal as relaxed in AM05", "program": "VASP 6.6.1", "run_in": "AM05", "as_run": ["VASP strained the relaxed crystal, in AM05."], "in_general": "The cell is strained slightly along each independent direction, its atoms are relaxed, and the elastic constants are read from the stresses, in the ground state's own method and magnetic order. The moduli are Hill's means for a dense polycrystal at 0 K. They say how a perfect crystal gives at first, and nothing of when it yields or breaks. Our DFT code, VASP or ABINIT gives the forces and stresses, and our own scripts fit the constants to them. Outside our DFT code they also relax the atoms, and they correct VASP's stress for its cutoff."}, "notes": ["VASP strained the relaxed crystal, in AM05."], "structure": {"cell": {"a": 5.585, "c": 11.099}, "sites": [["Cu", "4a", 0, 0, 0], ["Ga", "4b", 0, 0, 0.5], ["Se", "8d", 0.2426, 0.25, 0.125]], "relaxed_in": "AM05", "starting_structure": "a measured one from the Crystallography Open Database"}, "values": {"bulk_modulus_in_GPa": 68, "shear_modulus_in_GPa": 31, "Young's_modulus_in_GPa": 81}, "notes_on_the_results": {"notes": ["Elastic constants in GPa (atoms relaxed under strains of about 1%, x along a and y in the plane of a and b): C₁₁ = 94.4, C₁₂ = 54.5, C₁₃ = 54.9, C₃₃ = 94.2, C₄₄ = 42.5, C₆₆ = 42.9.", "A polycrystal, by Hill's mean: bulk modulus 67.9 GPa, shear modulus 31.3 GPa, Young's modulus 81.5 GPa, Poisson's ratio 0.30."]}, "run_times": {"this_calculation": ["The learned potential PET-OMat, finite-difference Hessian to precondition DFT's relaxation, 4 runs (8 atoms): 7 to 12 s each on 4 vCPUs, summing to 35 s.", "VASP, AM05 relaxation in a fixed cell for the elastic constants, 4 runs (8 atoms, 12×12×12 k-mesh, 3 steps): 7.6 to 30 min each on 16 vCPUs, summing to 69 min.", "Together these used 19 vCPU-hours."]}}